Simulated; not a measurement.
{"formula": "C2H6Br3InSe", "space_group": "Pnma", "property": "effective masses", "method": {"name": "r²SCAN+rVV10 without spin–orbit coupling or phonons, as the bare bands' conductivity masses, averaged over each edge's carriers at 300 K", "program": "The DFT code and BoltzTraP2 26.3.1", "known_error": "We have no test on crystals of molecules, whose masses depend strongly on the functional, and whose real carriers often hop as small polarons."}, "notes": ["A carrier's mass is the harmonic mean over directions.", "The distance to the next band is the least at one k-point, among the states within 0.1 eV of the edge.", "Spin–orbit coupling on its heavy atoms can change the masses markedly.", "Coordinates of k are in the reciprocal axes of the conventional cell.", "The remaining notes are on the crystal's structure and ground state.", "In a crystal of molecules, the gap in r²SCAN+rVV10 was typically 35 to 45% narrower than by G₀W₀ in our tests."], "values": {"electron_mass_mₑ": 2.0, "electron_masses_by_direction_mₑ": {"along c": 1.4, "along a": 1.9, "along b": 4.2}, "electron_density_of_states_mass_mₑ": 3.0, "effective_density_of_conduction_states_at_300_K_per_cm3": 1.3e+20, "conduction_bottom_at": "near k = (0, 0.22, 0)", "distance_to_the_next_conduction_band_eV": 0.0, "hole_mass_mₑ": 2.7, "hole_masses_by_direction_mₑ": {"along c": 1.1, "along b": 8.3, "along a": 18}, "hole_density_of_states_mass_mₑ": 5.8, "effective_density_of_valence_states_at_300_K_per_cm3": 3.5e+20, "valence_top_at": "near k = (0, 0.22, 0)", "distance_to_the_next_valence_band_eV": 0.0}, "structure": {"cell": {"a": 13.412, "b": 10.157, "c": 6.726}, "sites": [["In", "4c", 0.2359, 0.25, 0.1676], ["C", "8d", 0.0673, 0.1078, 0.8266], ["H", "8d", 0.0211, 0.1263, 0.9565], ["H", "8d", 0.0237, 0.1081, 0.6902], ["H", "8d", 0.1089, 0.0166, 0.8409], ["Se", "4c", 0.1641, 0.25, 0.7993], ["Br", "4c", 0.4234, 0.25, 0.1637], ["Br", "8d", 0.1708, 0.0433, 0.3297]], "relaxed_in": "r²SCAN+rVV10", "starting_structure": "a measured one from the Crystallography Open Database"}, "ground_state": {"method": "r²SCAN+rVV10", "program": "dft", "energy_above_hull_meV_per_atom": 43, "magnetic_order": "none"}, "run_times": {"this_property": ["r²SCAN+rVV10 single point with band energies, 7 runs (52 atoms, 12 k-points): from 6 s (bands at 2 k-points) to 2.7 min (bands at 189 k-points) on 16 vCPUs, summing to 8.2 min.", "BoltzTraP2, band interpolation and Boltzmann transport (52 atoms, 15 bands, 533 irreducible k-points): 13 s on 4 vCPUs (AMD EPYC).", "Together these used 2.2 vCPU-hours."]}}